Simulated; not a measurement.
{"formula": "Ba2CuAu3Bi4", "space_group": "P-4m2", "property": "relaxed structure and formation energy", "method": {"name": "r²SCAN+rVV10", "program": "dft"}, "notes": ["A learned potential took the relaxation's first steps, and DFT finished it. No distortion of lower symmetry was looked for, except any that an order of spins or orbitals brings, so the crystal may be unstable against one.", "The values with spin–orbit coupling rest on a further run, with no atom moved. All the others leave it out. In our tests on four compounds of Pb, formation energies lay 0.12 eV per atom below measured enthalpies on average without the coupling, and 0.03 below with it.", "The hull is built from a list of measured and predicted phases of these elements, in the same method. Most of those were relaxed by a learned potential and then loosely by DFT, which in a few left the potential's cell as it was.", "In our tests the cohesive energies of 22 transition metals missed by 0.4 eV per atom on average, and a compound carries its elements' errors in proportion.", "Without spin–orbit coupling, which lowers free atoms of Tl, Pb, Bi and Po, the cohesive energy is too high.", "The states at the Fermi level are averaged over about 0.1 eV.", "A label such as Au1 counts that element's sites, in the structure's order.", "The formation energy is relative to bcc Ba, fcc Cu, fcc Au and rhombohedral Bi.", "Our list of phases has no other structure of this formula, so none was compared."], "structure": {"cell": {"a": 4.915, "c": 11.524}, "sites": [["Ba", "2g", 0, 0.5, 0.2365], ["Cu", "1a", 0, 0, 0], ["Au", "1b", 0.5, 0.5, 0], ["Au", "2g", 0, 0.5, 0.6384], ["Bi", "1c", 0.5, 0.5, 0.5], ["Bi", "1d", 0, 0, 0.5], ["Bi", "2g", 0, 0.5, 0.8789]], "relaxed_in": "r²SCAN+rVV10", "before_relaxation": {"source": "a calculated one from the Alexandria database", "space_group": "P-4m2", "cell": {"a": 5.005, "c": 11.722}, "sites": [["Ba", "2g", 0, 0.5, 0.2366], ["Cu", "1a", 0, 0, 0], ["Au", "1b", 0.5, 0.5, 0], ["Au", "2g", 0, 0.5, 0.6388], ["Bi", "1c", 0.5, 0.5, 0.5], ["Bi", "1d", 0, 0, 0.5], ["Bi", "2g", 0, 0.5, 0.8796]]}}, "values": {"formation_energy_eV_per_atom": -0.508, "energy_above_hull_meV_per_atom": 54, "cohesive_energy_eV_per_atom": 3.53, "band_gap_eV": 0.0, "states_at_fermi_level_per_eV_per_atom": 0.34, "unenhanced_sommerfeld_coefficient_mJ_per_K2_per_mol_of_atoms": 0.8, "density_g_per_cm3": 10.53, "volume_Å3_per_atom": 27.84, "magnetic_order": "none", "formation_energy_with_spin_orbit_eV_per_atom": -0.483, "band_gap_with_spin_orbit_eV": 0.0, "states_at_fermi_level_with_spin_orbit_per_eV_per_atom": 0.29, "dimensions_of_bonding": 3, "is_polar": false, "nearest_neighbours_Å": {"Au–Bi": 2.77, "Cu–Bi": 2.83, "Ba–Cu": 3.67}, "neighbours": {"Ba": "2 Cu at 3.67 Å, 6 Au (2 at 3.67 and 4 at 3.76 Å) and 8 Bi (4 at 3.72 and 4 at 3.91 Å) [1 more Bi at 4.12 Å]", "Cu": "4 Bi at 2.83 Å, 4 Au at 3.48 Å and 4 Ba at 3.67 Å", "Au1": "4 Bi at 2.83 Å, 4 Cu at 3.48 Å and 4 Ba at 3.67 Å", "Au2": "5 Bi (1 at 2.77 and 4 at 2.93 Å) and 4 Ba at 3.76 Å", "Bi1 and Bi2": "4 Au at 2.93 Å, 4 Bi at 3.48 Å and 4 Ba at 3.91 Å [distorted cuboctahedron]", "Bi3": "3 Au (1 at 2.77 and 2 at 2.83 Å), 2 Cu at 2.83 Å and 4 Ba at 3.72 Å [1 more Ba at 4.12 Å]"}, "lowest_mixture_of_other_formulas": [{"formula": "BaAuBi", "space_group": "P6_3/mmc", "share_of_atoms": 0.4, "formation_energy_eV_per_atom": -0.918}, {"formula": "BaAu2Bi2", "space_group": "P2_1/m", "share_of_atoms": 0.333, "formation_energy_eV_per_atom": -0.57, "structure_is_by_analogy": true}, {"formula": "Cu3Au", "space_group": "Pm-3m", "share_of_atoms": 0.133, "formation_energy_eV_per_atom": -0.041, "structure_is_from": "the Materials Project"}, {"formula": "Bi", "share_of_atoms": 0.133}], "energy_above_that_mixture_meV_per_atom": 54}, "notes_on_the_results": {"notes": ["No lower state came from starting with parallel spins."], "on_the_method": {"known_error": "On compounds with a large volume per atom in our tests, it missed measured formation enthalpies by 0.06 eV per atom and volumes by 1.7% on average. Its competing phases and elements may have used any of our builds. Put on one zero, their energies agreed within 0.13 meV per atom in nine of ten, but about one magnetic run in fifty ended in another state."}}, "run_times": {"relaxation_and_ground_state": ["The learned potential PET-MAD, first guess at the structure, which DFT may not use (10 atoms): 12 s on 4 vCPUs (Intel Xeon).", "r²SCAN+rVV10 single point, 5 runs (10 atoms): from 12 s (147 k-points, light settings) to 27 s (294 k-points) on 4 vCPUs (AMD EPYC), summing to 93 s.", "r²SCAN+rVV10 relaxation (10 atoms, 128 k-points, 6 steps): 16 s on 16 vCPUs (AMD EPYC).", "r²SCAN+rVV10 single point with band energies (10 atoms, 192 k-points, bands at 102 k-points): 22 s on 16 vCPUs (AMD EPYC).", "r²SCAN+rVV10 single point with density of states (10 atoms, 72 k-points, 576-point k-mesh for the density of states): 16 s on 16 vCPUs (AMD EPYC).", "r²SCAN+rVV10+SOC single point with density of states (10 atoms, 72 k-points, 576-point k-mesh for the density of states): 37 s on 16 vCPUs (AMD EPYC).", "Together these used 31 vCPU-minutes."]}}